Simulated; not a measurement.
{"formula": "PrCr2B6", "space_group": "Immm", "property": "magnetic ground state among collinear orders", "method": {"name": "r²SCAN", "program": "our DFT code", "known_error": "On metals of V to Ni other than oxides and halides in our tests, it told rightly whether a magnet has a net moment or is an antiferromagnet in 82 of 96, made strong magnets' net moments 14% too large on average, and gave moments to 13 of 22 that have no magnetic order. Its competing phases and elements may have used one too. Put on one zero, their energies agreed within 0.13 meV per atom in nine of ten, but about one magnetic run in fifty ended in another state."}, "notes": ["The moments are spins alone, and a site's is that within a sphere whose radius is about 0.4 of its atom's shortest bond.", "Pr is calculated as trivalent, with its 4f electrons held in the core, so their moment and levels are left out. Its PAW file is pslibrary's, regenerated with an added f projector that was set by agreement with VASP.", "r²SCAN puts the magnetic metals Cr, Fe and Co too low in energy beside many of their compounds, so one that has been made can seem unstable, most of all where that element is among its competing phases.", "r²SCAN can give a metal moments that are too large, or that the real one lacks, and can choose the wrong order."], "caution": "Some of these results are doubtful; see the notes after them.", "structure": {"cell": {"a": 3.126, "b": 6.643, "c": 8.335}, "sites": [["Pr", "2a", 0, 0, 0], ["Cr", "4j", 0.5, 0, 0.3453], ["B", "4h", 0, 0.1374, 0.5], ["B", "8l", 0, 0.2337, 0.3022]], "relaxed_in": "r²SCAN", "starting_structure": "a calculated one from the Materials Project"}, "values": {"magnetic_order_without_4f_moments": "antiferromagnetic", "kind_of_order_is_decided_in_this_method": true, "net_moment_without_4f_moments_μB_per_formula_unit": 0.0, "site_moments_without_4f_moments_μB": {"Cr": [1.18, -1.18]}, "list_of_orders": [{"order": "the ground state's order (spins opposed in all of the Cr–Cr pairs at 2.58 Å, all at 3.10 Å, half at 3.98 Å and all at 5.77 Å)", "energy_meV_per_magnetic_atom": -37}, {"order": "spins opposed in none of the Cr–Cr pairs at 2.58 Å, none at 3.10 Å, all at 3.98 Å and none at 5.77 Å (0.7 μB on Cr)", "energy_meV_per_magnetic_atom": -12.5}, {"order": "spins opposed in none of the Cr–Cr pairs at 2.58 Å, all at 3.10 Å, half at 3.98 Å and all at 5.77 Å (0.9 μB on Cr)", "energy_meV_per_magnetic_atom": -11.7}, {"order": "spins opposed in all of the Cr–Cr pairs at 2.58 Å, all at 3.10 Å, half at 3.98 Å and none at 5.77 Å", "energy_meV_per_magnetic_atom": -9.6}, {"order": "parallel spins (0.4 μB on Cr)", "energy_meV_per_magnetic_atom": 0}]}, "ground_state": {"method": "r²SCAN", "program": "our DFT code", "energy_above_hull_meV_per_atom": 27}, "notes_on_the_results": {"notes": ["By their coarse meshes of k-points, the list's energies can be several meV off.", "Spins are opposed in all of the Cr–Cr pairs at 2.58 Å and in all at 3.13 Å.", "This is the lowest state found from 16 collinear starts. The list's distances and energies, per Cr, are from rougher runs with fewer k-points, on the structure relaxed from parallel spins. With the two compared states relaxed and with the full k-points, this state lies 37 meV per Cr below parallel spins. The list leaves out further states, from +2.8 up."]}}